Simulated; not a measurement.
{"formula": "Ti5RuZn4", "space_group": "P4/mmm", "property": "magnetic moments under pressure", "method": {"name": "r²SCAN, from cells of slightly less and more volume with the shape and atoms relaxed, at 0 K", "program": "dft", "known_error": "In our tests of r²SCAN on three strongly magnetic metals, the net moment's fall with pressure was within 12% of the measured one in two of them, but three times too small in YFe₂, and in 29 crystals whose d ln m/d ln V was 1 or more, another meta-GGA found no magnetic order in half, and typically differed by a factor of two in the rest."}, "caution": "The crystal's structure or ground state is in some doubt; see the notes after the results.", "structure": {"cell": {"a": 3.104, "c": 15.617}, "sites": [["Ti", "1a", 0, 0, 0], ["Ti", "2g", 0, 0, 0.2018], ["Ti", "2g", 0, 0, 0.4041], ["Ru", "1d", 0.5, 0.5, 0.5], ["Zn", "2h", 0.5, 0.5, 0.1005], ["Zn", "2h", 0.5, 0.5, 0.3027]], "relaxed_in": "r²SCAN", "starting_structure": "a calculated one from the Alexandria database"}, "values": {"log_moment_slope_with_log_volume": null, "hydrostatic_bulk_modulus_GPa": null}, "ground_state": {"method": "r²SCAN", "program": "dft", "energy_above_hull_meV_per_atom": 35, "magnetic_order": "antiferromagnetic"}, "notes_on_the_results": {"notes": ["Under pressure the stress doesn't follow the strain smoothly, as happens near a transition, so the numbers that follow may be far off, and don't count as results. With 2% less and more volume (steps of 0.02 in ln V), and the shape and atoms relaxed, in the same magnetic order, the pressure changes by +3.03 and −1.38 GPa, which is a bulk modulus of 110 GPa. Each 1% of volume changes a by 0.09% and c by 0.82%. The integral of the spin density's size, which is 0.12 μB per atom, changes by −63.21% when squeezed and by +165.75% when stretched. Those make no single slope, as where the spin state changes. The squeezed side alone gives a d ln m/d ln V of 31.60 and the stretched side 82.88, and neither counts as a result.", "The remaining notes are on the crystal's structure and ground state.", "DFT often gives a metal weak moments that the real one lacks, so this one's may not be real."]}, "run_times": {"this_property": ["r²SCAN relaxation in a fixed cell, 9 runs (20 atoms, 288 k-points, spin-polarised): from 75 s (3 steps) to 2.2 min (4 steps) on 16 vCPUs (AMD EPYC), summing to 15 min."]}}